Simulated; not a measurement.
{"formula": "Bi", "space_group": "R-3m", "property": "dilute substitutional solute", "of": {"solute": "Mn"}, "method": {"name": "r²SCAN+rVV10 supercell, relaxed in a fixed cell and corrected for its strain", "program": "dft", "known_error": "In pure non-magnetic metals, plain r²SCAN missed 22 measured heats of solution by 0.13 eV on average and up to 0.5, 32 changes of volume by 0.6 Å³ and up to 3.8, with transition metals' the worst, and 18 bindings with a vacancy by 0.07 eV and up to 0.2, and all three heats at saturation were 0.3 to 0.7 eV too high."}, "notes": ["One atom of Mn took the place of one of Bi in a supercell of 50 atoms that repeats every 12.0 Å, and the atoms were relaxed in the fixed cell.", "No site between the atoms was calculated. Each relaxation kept its starting symmetry, so a lower form with less would have been missed. Zero-point motion and the entropy of vibrations are left out.", "The values leave out spin–orbit coupling."], "structure": {"cell": {"a": 4.52, "c": 12.042}, "sites": [["Bi", "6c", 0, 0, 0.2336]], "relaxed_in": "r²SCAN+rVV10", "starting_structure": "a measured one from the Crystallography Open Database"}, "values": {"replaces": "Bi", "heat_of_solution_from_its_element_eV": 1.1, "heat_of_solution_at_saturation_eV": 1.2, "change_of_volume_Å3_per_solute_atom": -20.8, "solute_moment_μB": 4.4}, "ground_state": {"method": "r²SCAN+rVV10", "program": "dft", "energy_above_hull_meV_per_atom": 0, "magnetic_order": "none"}, "notes_on_the_results": {"notes": ["Its heat of solution is 1.10 eV, counted from antiferromagnetic δ-Mn (space group Im-3m, lower in r²SCAN+rVV10 than its usual form). At saturation the heat is 1.20 eV, with a chemical potential, counted from the element at 0 K, of −0.10 eV for Mn, in equilibrium with solid MnBi from the Materials Project. The higher that is, the less dissolves.", "Relaxing moves the nearest atoms: 6 Bi by 0.12 to 0.33 Å inwards. By the cell's stress and the host's bulk modulus, each atom of Mn would shrink the crystal by 20.8 Å³, or 59% of a mean atom's volume. For the fixed cell's strain, 0.02 eV has been taken off its energy there. The Mn has a moment of 4.37 μB. A real solute's may fluctuate or be screened, which this calculation can't show, and its size and heat depend on it. The cell has a net moment of 4.59 μB, along the solute's."]}, "run_times": {"this_property": ["Choice of a supercell: 4 s on 16 vCPUs (AMD EPYC).", "r²SCAN+rVV10 single point, 3 runs (2 atoms, 3,125 k-points): 7 to 12 s each on 4 vCPUs (AMD EPYC), summing to 29 s.", "r²SCAN+rVV10 single point, 2 runs (50 atoms, spin-polarised): 2.1 min (3×3×3 k-mesh) and 6.8 min (5×5×5 k-mesh) on 16 vCPUs (AMD EPYC).", "r²SCAN+rVV10 relaxation in a fixed cell, 3 runs (50 atoms, 3×3×3 k-mesh): from 1.7 min (4 steps) to 4.6 min (spin-polarised, 6 steps) on 16 vCPUs, summing to 9.8 min.", "Together these used 5.0 vCPU-hours.", "Its runs, timed or not, include those on the perfect crystal, but not any shared ones behind its elements' energies and its competing phases."]}}